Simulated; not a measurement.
{"formula": "Ti5Si3", "space_group": "I4/mcm", "property": "altermagnetism and spin splitting", "method": {"name": "r²SCAN", "program": "dft", "known_error": "Its classing of a given order agreed with a second analysis for all 137 antiferromagnets in our tests, so it is as sure as the calculated order and structure."}, "caution": "The crystal's structure or ground state is in some doubt; see the notes after the results.", "structure": {"cell": {"a": 6.545, "c": 11.481}, "sites": [["Ti", "4c", 0, 0, 0], ["Ti", "16l", 0.1666, 0.6666, 0.1505], ["Si", "4a", 0, 0, 0.25], ["Si", "8h", 0.3706, 0.8706, 0]], "relaxed_in": "r²SCAN", "starting_structure": "a calculated one from the Alexandria database"}, "values": {"is_altermagnet": false, "largest_spin_moment_within_a_sphere_μB": 0.43, "best_other_order_less_best_altermagnet_meV_per_magnetic_atom": -13}, "ground_state": {"method": "r²SCAN", "program": "dft", "energy_above_hull_meV_per_atom": 47, "magnetic_order": "antiferromagnetic"}, "notes_on_the_results": {"notes": ["In the calculated order, spins are parallel out to 3.08 Å, and opposed in all of the Ti2–Ti2 pairs at 3.16 Å and in all at 3.45 Å. An element's sites are numbered as they come in the structure. The real crystal's pattern can be another.", "It isn't an altermagnet, since a translation takes one spin's atoms to the other's, which makes the two spins' bands the same at every k-point. Of the orders that were searched, the best altermagnet lies 13 meV per magnetic atom higher. That compares the best order of each sort on the structure and k-points of the search's rougher runs, and so leaves out what each gains by relaxing.", "The remaining notes are on the crystal's structure and ground state.", "The crystal lies 47 meV per atom above another structure of this formula, a measured one (COD 1541130) in space group P6_3/mcm.", "DFT often gives a metal weak moments that the real one lacks, so this one's may not be real."]}}